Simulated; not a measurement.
{"formula": "BaIrSbO6", "space_group": "P312", "property": "Mössbauer parameters", "of": {"nucleus": "121Sb"}, "method": {"name": "r²SCAN", "program": "dft", "known_error": "In our tests its isomer shifts missed 16 measured ones by 0.5 mm/s on average, and its quadrupole couplings missed 83 measured ones of various elements, three of them Sb's, by 10% in the median."}, "notes": ["The parameters are for atoms at rest. Velocities are for the γ ray of 37.13 keV. The coupling is eQVzz, for the ground level's tabulated quadrupole moment Q of −543 mb (Stone, IAEA, INDC(NDS)-0833, 2021).", "The hyperfine field rests on the calculated magnetic order, leaves out its orbital and dipolar parts, and isn't given as a value. At Sb in Pd₂MnSb it was 15% too large (Phys. Rev. C 13, OSTI 7362589).", "The isomer shift is against InSb, from the density at the nucleus by a straight line that is fitted to the measured shifts of 16 sites. In our tests that line put InSb itself at +0.47 mm/s, and not at zero. How well it ranks similar crystals hasn't been tested.", "Spin–orbit coupling is left out, which can move the gradients at and beside Ir and Sb. In our tests it moved some heavy elements' by next to nothing, and Bi's in Bi₂Se₃ by over half.", "The gradients are those of the magnetic state, whose order, uneven filling of the orbitals or slight distortion can give a site a gradient or an asymmetry that the structure's symmetry forbids.", "The remaining notes are on the crystal's structure and ground state.", "The ground state's two gaps alone don't show whether spin–orbit coupling has inverted the bands.", "With spin–orbit coupling a gap in r²SCAN is usually too narrow, unless the bands are inverted, so it needn't be nearer the real one than the gap without.", "The magnetic orders were compared without spin–orbit coupling, which is strong on Ir, and can change which is lowest.", "r²SCAN can choose the wrong magnetic order, or give one to a crystal that really has none."], "caution": "The crystal's structure or ground state is in some doubt; see the notes after the results.", "values": {"sites": {"Sb": {"isomer_shift_mm_per_s": 6.4, "quadrupole_coupling_mm_per_s": -2.37, "Vzz_1e21_V_per_m2": 5.41, "asymmetry": 0, "Vzz_axis": "along c", "contact_hyperfine_field_T": null}}}, "structure": {"cell": {"a": 5.304, "c": 5.761}, "sites": [["Ba", "1a", 0, 0, 0], ["Ir", "1d", "1/3", "2/3", 0.5], ["Sb", "1f", "2/3", "1/3", 0.5], ["O", "6l", 0.0047, 0.3886, 0.3073]], "relaxed_in": "r²SCAN", "starting_structure": "a calculated one from the Alexandria database"}, "ground_state": {"method": "r²SCAN", "program": "dft", "energy_above_hull_meV_per_atom": 39, "magnetic_order": "antiferromagnetic"}, "notes_on_the_results": {"notes": ["At Sb the calculation gives a contact hyperfine field of size 4.3 T.", "By Löwdin's projections, Sb's valence shell holds 1.05 s and 1.75 p electrons, of which the p orbital along the axis of Vzz holds 0.56 electrons, and the two across it 0.59 each on average. These counts move charge from anions to cations, so they compare only between sites with like neighbours, and to about 0.03 electron. In our tests an imbalance of under 0.2 electron followed the gradient poorly. In a few test crystals an s electron was worth about −19 mm/s of shift, and a p electron +1.", "The remaining notes are on the crystal's structure and ground state.", "Without a U, the gap in r²SCAN of a compound with moments on an open d shell can be several times too narrow.", "By the formula's charges, its Ir has four 5d electrons, and in an octahedron spin–orbit coupling usually leaves such an ion with no moment (J = 0). So the real crystal may well have no moments on Ir, and no order of them. In our tests K₂OsBr₆ and Ba₂YIrO₆ kept their moments even with the coupling, though both are really non-magnetic (Warzanowski et al., doi:10.1103/PhysRevB.108.125120, 2023; and Hammerath et al., arXiv:1707.06027, 2017)."]}, "run_times": {"this_property": ["r²SCAN single point with electric field gradients (18 atoms, 196 k-points, spin-polarised): 17 s on 16 vCPUs (AMD EPYC).", "r²SCAN single point (18 atoms, 196 k-points, spin-polarised): 20 s on 16 vCPUs (AMD EPYC).", "Together these used 9.9 vCPU-minutes."]}}